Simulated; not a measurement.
{"material": "amorphous Ti₀.₈Al₀.₂O₁.₉ on 4H-SiC", "family": "amorphous insulators on GaN and silicon carbide", "design": {"channel": "4H-SiC", "host": "Ti", "guest": "Al", "share": 0.2, "nitrogen": 0}, "what": "one periodic stack of amorphous Ti₀.₈Al₀.₂O₁.₉ and 4H-SiC(0001), with two interfaces", "formula": "Al6Ti24C120H24O69Si120", "method": "Quenched from the melt with the learned potential PET-MAD, and partly relaxed in r²SCAN with the channel's inner planes held. The barriers use this stack's line-up, HSE06 edges for the channel, and dielectric-dependent PBE0 edges for the vibrating glass. The channel is two mirrored halves, whose backs are capped with hydrogen and face each other across a gap.", "check_against_measurements": {"summary": "Barriers for holes were compared with 18 photoemission values from three groups, mostly of simple oxides on GaN. A change of insulator within one group's values was 0.63 eV off, against 1.03 eV for predicting no change, but among the metal oxides alone it was hardly better than predicting no change. Barriers for electrons failed the same check (1.6 eV off, no better than no change), and oxynitrides, the interface's own dipole and the other properties are unchecked.", "properties": {"barrier for holes": {"bar": "missed, with an error in a change of 0.63 eV, where 0.5 was allowed and predicting no change gives 1.03", "least_change_taken_as_resolved": "0.65 eV"}}, "failed": {"barrier for electrons": "an error in a change of 1.63 eV, against a bar of 0.50 and 1.60 for predicting no change"}}, "known_limit": "Against 12 measured cases on GaN and SiC, ten of this method's conduction edges were within about 0.8 eV, as often high as low. MgO's was about 3 eV too low, and that of an oxide of Al and Ti 1.5 eV too high. So a change in the barrier for electrons between insulators was no better than predicting none.", "caveats": ["By our own rule, a cell is partly crystallised if its cations' strongest Bragg peak is over half a perfect crystal's. Glassy ones have 0.15 to 0.4 of it, and some lie between.", "The hybrid's gaps of these glasses can miss those of real films by about 2 eV either way. Silica's is 9.9 eV against a measured 8.9 (Afanas'ev and Stesmans, 2000), and MgO's barriers on GaN are 2.3 eV for holes and 0.1 for electrons, against a measured 1.2 and 2.8 (Supardan and colleagues, 2019)."], "why_null": "On GaN, this method put the conduction edge about 3 eV too low for MgO, and 1.5 eV too high for an oxide of Al and Ti, so it gives no barrier for electrons for insulators like those.", "quench_ps": 14.4, "partly_crystallised": false, "strongest_bragg_peak_of_the_cations": 0.435, "barriers_ev": {"electrons": null, "holes": 2.065}, "r2scan_gap_at_one_k_point_ev": 1.7, "largest_force_left_ev_angstrom": 0.136, "structure_from_learned_potential": {"lattice_angstrom": [[9.228, 5.328, 0.0], [-9.228, 5.328, 0.0], [0.0, 0.0, 42.424]], "sites_fractional": [["Si", 0.9998, 0.4974, 0.6454], ["Si", 0.1646, 0.8316, 0.6454], ["Si", 0.9994, 0.0026, 0.6452], ["Si", 0.1661, 0.333, 0.6447], ["Si", 0.3275, 0.6647, 0.6468], ["Si", 0.3301, 0.1647, 0.6472], ["Si", 0.4974, 0.5074, 0.6475], ["Si", 0.6658, 0.8364, 0.6446], ["Si", 0.4949, 0.001, 0.6475], ["Si", 0.6715, 0.3431, 0.6494], ["Si", 0.8315, 0.6688, 0.6457], ["Si", 0.833, 0.1683, 0.6464], ["C", 0.1643, 0.6658, 0.6306], ["C", 0.3306, 0.0003, 0.6311], ["C", 0.1673, 0.1678, 0.6307], ["C", 0.3311, 0.5013, 0.6309], ["C", 0.4957, 0.8339, 0.6321], ["C", 0.4995, 0.3367, 0.6343], ["C", 0.6648, 0.6679, 0.6309], ["C", 0.8328, 0.0024, 0.6308], ["C", 0.6647, 0.1701, 0.6336], ["C", 0.8347, 0.5027, 0.6313], ["C", 0.9988, 0.8347, 0.6315], ["C", 0.9994, 0.3321, 0.6304], ["Si", 0.1664, 0.6664, 0.5865], ["Si", 0.3329, 0.0002, 0.5868], ["Si", 0.1671, 0.1669, 0.5865], ["Si", 0.3332, 0.5004, 0.5867], ["Si", 0.4987, 0.8334, 0.5871], ["Si", 0.5001, 0.334, 0.5881], ["Si", 0.666, 0.6663, 0.5867], ["Si", 0.8334, 0.0007, 0.5865], ["Si", 0.6661, 0.1676, 0.5878], ["Si", 0.8333, 0.5002, 0.5869], ["Si", 0.9998, 0.8334, 0.5868], ["Si", 0.9999, 0.333, 0.5864], ["C", 0.1667, 0.5, 0.5719], ["C", 0.3333, 0.8333, 0.5719], ["C", 0.1667, 1.0, 0.5719], ["C", 0.3333, 0.3333, 0.5719], ["C", 0.5, 0.6667, 0.5719], ["C", 0.5, 0.1667, 0.5719], ["C", 0.6667, 0.5, 0.5719], ["C", 0.8333, 0.8333, 0.5719], ["C", 0.6667, 1.0, 0.5719], ["C", 0.8333, 0.3333, 0.5719], ["C", 0.0, 0.6667, 0.5719], ["C", 0.0, 0.1667, 0.5719], ["Si", 0.1667, 0.5, 0.5273], ["Si", 0.3333, 0.8333, 0.5273], ["Si", 0.1667, 1.0, 0.5273], ["Si", 0.3333, 0.3333, 0.5273], ["Si", 0.5, 0.6667, 0.5273], ["Si", 0.5, 0.1667, 0.5273], ["Si", 0.6667, 0.5, 0.5273], ["Si", 0.8333, 0.8333, 0.5273], ["Si", 0.6667, 1.0, 0.5273], ["Si", 0.8333, 0.3333, 0.5273], ["Si", 0.0, 0.6667, 0.5273], ["Si", 0.0, 0.1667, 0.5273], ["C", 0.1667, 0.6667, 0.5124], ["C", 0.3333, 0.0, 0.5124], ["C", 0.1667, 0.1667, 0.5124], ["C", 0.3333, 0.5, 0.5124], ["C", 0.5, 0.8333, 0.5124], ["C", 0.5, 0.3333, 0.5124], ["C", 0.6667, 0.6667, 0.5124], ["C", 0.8333, 0.0, 0.5124], ["C", 0.6667, 0.1667, 0.5124], ["C", 0.8333, 0.5, 0.5124], ["C", 0.0, 0.8333, 0.5124], ["C", 0.0, 0.3333, 0.5124], ["Si", 0.1667, 0.6667, 0.4679], ["Si", 0.3333, 0.0, 0.4679], ["Si", 0.1667, 0.1667, 0.4679], ["Si", 0.3333, 0.5, 0.4679], ["Si", 0.5, 0.8333, 0.4679], ["Si", 0.5, 0.3333, 0.4679], ["Si", 0.6667, 0.6667, 0.4679], ["Si", 0.8333, 0.0, 0.4679], ["Si", 0.6667, 0.1667, 0.4679], ["Si", 0.8333, 0.5, 0.4679], ["Si", 0.0, 0.8333, 0.4679], ["Si", 0.0, 0.3333, 0.4679], ["C", 1.0, 0.5, 0.4532], ["C", 0.1667, 0.8333, 0.4532], ["C", 0.0, 0.0, 0.4532], ["C", 0.1667, 0.3333, 0.4532], ["C", 0.3333, 0.6667, 0.4532], ["C", 0.3333, 0.1667, 0.4532], ["C", 0.5, 0.5, 0.4532], ["C", 0.6667, 0.8333, 0.4532], ["C", 0.5, 1.0, 0.4532], ["C", 0.6667, 0.3333, 0.4532], ["C", 0.8333, 0.6667, 0.4532], ["C", 0.8333, 0.1667, 0.4532], ["Si", 1.0, 0.5, 0.4086], ["Si", 0.1667, 0.8333, 0.4086], ["Si", 0.0, 0.0, 0.4086], ["Si", 0.1667, 0.3333, 0.4086], ["Si", 0.3333, 0.6667, 0.4086], ["Si", 0.3333, 0.1667, 0.4086], ["Si", 0.5, 0.5, 0.4086], ["Si", 0.6667, 0.8333, 0.4086], ["Si", 0.5, 1.0, 0.4086], ["Si", 0.6667, 0.3333, 0.4086], ["Si", 0.8333, 0.6667, 0.4086], ["Si", 0.8333, 0.1667, 0.4086], ["C", 0.1667, 0.6667, 0.3937], ["C", 0.3333, 0.0, 0.3937], ["C", 0.1667, 0.1667, 0.3937], ["C", 0.3333, 0.5, 0.3937], ["C", 0.5, 0.8333, 0.3937], ["C", 0.5, 0.3333, 0.3937], ["C", 0.6667, 0.6667, 0.3937], ["C", 0.8333, 0.0, 0.3937], ["C", 0.6667, 0.1667, 0.3937], ["C", 0.8333, 0.5, 0.3937], ["C", 0.0, 0.8333, 0.3937], ["C", 0.0, 0.3333, 0.3937], ["H", 0.1667, 0.6667, 0.3685], ["H", 0.3333, 0.0, 0.3685], ["H", 0.1667, 0.1667, 0.3685], ["H", 0.3333, 0.5, 0.3685], ["H", 0.5, 0.8333, 0.3685], ["H", 0.5, 0.3333, 0.3685], ["H", 0.6667, 0.6667, 0.3685], ["H", 0.8333, 0.0, 0.3685], ["H", 0.6667, 0.1667, 0.3685], ["H", 0.8333, 0.5, 0.3685], ["H", 0.0, 0.8333, 0.3685], ["H", 0.0, 0.3333, 0.3685], ["Si", 0.0055, 0.5066, 0.9983], ["Si", 0.1658, 0.8343, 0.999], ["Si", 0.0053, 0.0027, 0.0006], ["Si", 0.1661, 0.3332, 0.9987], ["Si", 0.3327, 0.6741, 0.9997], ["Si", 0.3377, 0.1727, 0.0005], ["Si", 0.5062, 0.505, 0.0], ["Si", 0.6655, 0.8333, 0.9997], ["Si", 0.5034, 0.0024, 0.0006], ["Si", 0.6667, 0.3339, 0.0002], ["Si", 0.8356, 0.6739, 0.9998], ["Si", 0.8332, 0.1699, 0.9998], ["C", 0.1679, 0.6711, 0.0156], ["C", 0.3346, 0.0024, 0.0135], ["C", 0.1695, 0.1696, 0.0155], ["C", 0.3351, 0.5038, 0.0126], ["C", 0.5018, 0.8358, 0.0153], ["C", 0.5027, 0.3374, 0.0153], ["C", 0.6687, 0.6703, 0.0155], ["C", 0.8349, 0.0016, 0.0134], ["C", 0.6675, 0.1692, 0.0156], ["C", 0.8345, 0.5033, 0.0131], ["C", 0.0022, 0.8359, 0.0153], ["C", 0.0012, 0.3365, 0.0139], ["Si", 0.1667, 0.6674, 0.0593], ["Si", 0.3332, 1.0, 0.0588], ["Si", 0.1671, 0.1672, 0.0595], ["Si", 0.3334, 0.5007, 0.0584], ["Si", 0.5002, 0.8336, 0.0594], ["Si", 0.5005, 0.3341, 0.0595], ["Si", 0.667, 0.6673, 0.0595], ["Si", 0.8335, 0.0002, 0.0588], ["Si", 0.6668, 0.1672, 0.0596], ["Si", 0.8337, 0.5006, 0.0585], ["Si", 0.0005, 0.8335, 0.0594], ["Si", 0.0003, 0.3341, 0.0587], ["C", 0.1667, 0.5, 0.0741], ["C", 0.3333, 0.8333, 0.0741], ["C", 0.1667, 1.0, 0.0741], ["C", 0.3333, 0.3333, 0.0741], ["C", 0.5, 0.6667, 0.0741], ["C", 0.5, 0.1667, 0.0741], ["C", 0.6667, 0.5, 0.0741], ["C", 0.8333, 0.8333, 0.0741], ["C", 0.6667, 1.0, 0.0741], ["C", 0.8333, 0.3333, 0.0741], ["C", 0.0, 0.6667, 0.0741], ["C", 0.0, 0.1667, 0.0741], ["Si", 0.1667, 0.5, 0.1187], ["Si", 0.3333, 0.8333, 0.1187], ["Si", 0.1667, 1.0, 0.1187], ["Si", 0.3333, 0.3333, 0.1187], ["Si", 0.5, 0.6667, 0.1187], ["Si", 0.5, 0.1667, 0.1187], ["Si", 0.6667, 0.5, 0.1187], ["Si", 0.8333, 0.8333, 0.1187], ["Si", 0.6667, 1.0, 0.1187], ["Si", 0.8333, 0.3333, 0.1187], ["Si", 0.0, 0.6667, 0.1187], ["Si", 0.0, 0.1667, 0.1187], ["C", 0.1667, 0.6667, 0.1336], ["C", 0.3333, 0.0, 0.1336], ["C", 0.1667, 0.1667, 0.1336], ["C", 0.3333, 0.5, 0.1336], ["C", 0.5, 0.8333, 0.1336], ["C", 0.5, 0.3333, 0.1336], ["C", 0.6667, 0.6667, 0.1336], ["C", 0.8333, 0.0, 0.1336], ["C", 0.6667, 0.1667, 0.1336], ["C", 0.8333, 0.5, 0.1336], ["C", 0.0, 0.8333, 0.1336], ["C", 0.0, 0.3333, 0.1336], ["Si", 0.1667, 0.6667, 0.1781], ["Si", 0.3333, 0.0, 0.1781], ["Si", 0.1667, 0.1667, 0.1781], ["Si", 0.3333, 0.5, 0.1781], ["Si", 0.5, 0.8333, 0.1781], ["Si", 0.5, 0.3333, 0.1781], ["Si", 0.6667, 0.6667, 0.1781], ["Si", 0.8333, 0.0, 0.1781], ["Si", 0.6667, 0.1667, 0.1781], ["Si", 0.8333, 0.5, 0.1781], ["Si", 0.0, 0.8333, 0.1781], ["Si", 0.0, 0.3333, 0.1781], ["C", 1.0, 0.5, 0.1928], ["C", 0.1667, 0.8333, 0.1928], ["C", 0.0, 0.0, 0.1928], ["C", 0.1667, 0.3333, 0.1928], ["C", 0.3333, 0.6667, 0.1928], ["C", 0.3333, 0.1667, 0.1928], ["C", 0.5, 0.5, 0.1928], ["C", 0.6667, 0.8333, 0.1928], ["C", 0.5, 1.0, 0.1928], ["C", 0.6667, 0.3333, 0.1928], ["C", 0.8333, 0.6667, 0.1928], ["C", 0.8333, 0.1667, 0.1928], ["Si", 1.0, 0.5, 0.2374], ["Si", 0.1667, 0.8333, 0.2374], ["Si", 0.0, 0.0, 0.2374], ["Si", 0.1667, 0.3333, 0.2374], ["Si", 0.3333, 0.6667, 0.2374], ["Si", 0.3333, 0.1667, 0.2374], ["Si", 0.5, 0.5, 0.2374], ["Si", 0.6667, 0.8333, 0.2374], ["Si", 0.5, 1.0, 0.2374], ["Si", 0.6667, 0.3333, 0.2374], ["Si", 0.8333, 0.6667, 0.2374], ["Si", 0.8333, 0.1667, 0.2374], ["C", 0.1667, 0.6667, 0.2523], ["C", 0.3333, 0.0, 0.2523], ["C", 0.1667, 0.1667, 0.2523], ["C", 0.3333, 0.5, 0.2523], ["C", 0.5, 0.8333, 0.2523], ["C", 0.5, 0.3333, 0.2523], ["C", 0.6667, 0.6667, 0.2523], ["C", 0.8333, 0.0, 0.2523], ["C", 0.6667, 0.1667, 0.2523], ["C", 0.8333, 0.5, 0.2523], ["C", 0.0, 0.8333, 0.2523], ["C", 0.0, 0.3333, 0.2523], ["H", 0.1667, 0.6667, 0.2775], ["H", 0.3333, 0.0, 0.2775], ["H", 0.1667, 0.1667, 0.2775], ["H", 0.3333, 0.5, 0.2775], ["H", 0.5, 0.8333, 0.2775], ["H", 0.5, 0.3333, 0.2775], ["H", 0.6667, 0.6667, 0.2775], ["H", 0.8333, 0.0, 0.2775], ["H", 0.6667, 0.1667, 0.2775], ["H", 0.8333, 0.5, 0.2775], ["H", 0.0, 0.8333, 0.2775], ["H", 0.0, 0.3333, 0.2775], ["O", 0.1128, 0.3046, 0.892], ["O", 0.5374, 0.5124, 0.9616], ["O", 0.8417, 0.3275, 0.9112], ["O", 0.7269, 0.9535, 0.8096], ["O", 0.8752, 0.3259, 0.7468], ["O", 0.4712, 0.9984, 0.6857], ["O", 0.4982, 0.6652, 0.9147], ["O", 0.0367, 0.1919, 0.7338], ["O", 0.1623, 0.9941, 0.7343], ["Ti", 0.5782, 0.2504, 0.7712], ["O", 0.0082, 0.4865, 0.6838], ["O", 0.9756, 0.4747, 0.862], ["O", 0.9044, 0.6714, 0.8496], ["O", 0.3107, 0.1436, 0.686], ["Ti", 0.0237, 0.4425, 0.7771], ["Ti", 0.8467, 0.554, 0.8809], ["Ti", 0.3272, 0.5105, 0.9008], ["O", 0.028, 0.5283, 0.961], ["O", 0.1213, 0.1712, 0.8399], ["O", 0.1331, 0.0518, 0.9084], ["O", 0.1504, 0.824, 0.9602], ["O", 0.1785, 0.5494, 0.9106], ["O", 0.6454, 0.8129, 0.9609], ["O", 0.4678, 0.8191, 0.8383], ["O", 0.0058, 0.6858, 0.9111], ["Ti", 0.369, 0.6066, 0.818], ["O", 0.6772, 0.8897, 0.7461], ["O", 0.1466, 0.4908, 0.735], ["Ti", 0.1933, 0.1969, 0.878], ["O", 0.2235, 0.1014, 0.7908], ["O", 0.0097, 0.0161, 0.6836], ["O", 0.1689, 0.8184, 0.684], ["O", 0.6899, 0.649, 0.7409], ["O", 0.4381, 0.6211, 0.7413], ["Al", 0.0955, 0.9392, 0.7735], ["O", 0.5388, 0.2222, 0.9074], ["O", 0.3435, 0.1925, 0.9617], ["O", 0.4872, 0.5343, 0.6858], ["Ti", 0.7826, 0.5387, 0.7163], ["Ti", 0.3165, 0.4836, 0.7132], ["O", 0.4844, 0.0626, 0.8533], ["Ti", 0.1429, 0.6603, 0.7128], ["O", 0.4867, 0.331, 0.794], ["O", 0.7794, 0.1623, 0.8527], ["O", 0.4592, 0.1043, 0.7471], ["O", 0.6706, 0.5195, 0.9105], ["Al", 0.0167, 0.3973, 0.896], ["O", 0.3478, 0.3565, 0.7362], ["O", 0.828, 0.8077, 0.9113], ["O", 0.3418, 0.8242, 0.9101], ["Ti", 0.2865, 0.252, 0.814], ["O", 0.2797, 0.8117, 0.7353], ["O", 0.3443, 0.534, 0.8579], ["O", 0.6675, 0.1946, 0.8027], ["O", 0.648, 0.315, 0.9612], ["Ti", 0.5013, 0.4865, 0.7652], ["O", 0.1971, 0.7968, 0.8535], ["Ti", 0.9869, 0.8408, 0.9292], ["O", 0.6695, 0.8442, 0.6825], ["O", 0.1709, 0.3283, 0.6842], ["Ti", 0.6957, 0.1817, 0.932], ["O", 0.3056, 0.6449, 0.6855], ["O", 0.8332, 0.7022, 0.9616], ["O", 0.1986, 0.6025, 0.8055], ["O", 0.9769, 0.3095, 0.8059], ["Ti", 0.5051, 0.8521, 0.9337], ["Al", 0.6705, 0.6765, 0.9353], ["O", 0.6424, 0.4136, 0.7481], ["Ti", 0.8434, 0.3359, 0.8316], ["O", 0.5589, 0.6502, 0.7967], ["Al", 0.1605, 0.6785, 0.9371], ["Ti", 0.6357, 0.033, 0.8286], ["Ti", 0.6119, 0.7446, 0.7189], ["Ti", 0.971, 0.3055, 0.7144], ["O", 0.0307, 0.0087, 0.962], ["O", 0.7037, 0.3808, 0.8553], ["O", 0.5186, 0.0016, 0.962], ["Ti", 0.0641, 0.6791, 0.823], ["O", 0.6319, 0.0044, 0.9103], ["O", 0.1609, 0.3108, 0.9608], ["O", 0.8143, 0.1697, 0.9618], ["O", 0.1074, 0.8014, 0.7932], ["O", 0.8469, 0.1817, 0.6846], ["Al", 0.5298, 0.2392, 0.8657], ["Ti", 0.1442, 0.1342, 0.7118], ["O", 0.9668, 0.6149, 0.7319], ["O", 0.9143, 0.8834, 0.7785], ["Ti", 0.3725, 0.8731, 0.8671], ["O", 0.3487, 0.3429, 0.9125], ["O", 0.8226, 0.6689, 0.6843], ["Ti", 0.7314, 0.8296, 0.7814], ["O", 0.6972, 0.3803, 0.6875], ["O", 0.3295, 0.7018, 0.9617], ["Al", 0.1822, 0.1724, 0.9432], ["O", 0.9141, 0.502, 0.8003], ["Ti", 0.3361, 0.9839, 0.7153], ["O", 0.3759, 0.2517, 0.8549], ["O", 0.3165, 0.4302, 0.7961], ["Ti", 0.5268, 0.3579, 0.9318]]}, "structure_after_r2scan": {"lattice_angstrom": [[9.228, 5.328, 0.0], [-9.228, 5.328, 0.0], [0.0, 0.0, 42.424]], "sites_fractional": [["Si", 0.9985, 0.4952, 0.6455], ["Si", 0.1633, 0.8285, 0.6455], ["Si", 0.9979, 0.9992, 0.6454], ["Si", 0.1655, 0.3312, 0.6447], ["Si", 0.3272, 0.6627, 0.6456], ["Si", 0.329, 0.1614, 0.647], ["Si", 0.4965, 0.5025, 0.6455], ["Si", 0.6629, 0.833, 0.6441], ["Si", 0.4942, 0.9981, 0.647], ["Si", 0.6681, 0.3371, 0.648], ["Si", 0.8258, 0.6651, 0.6471], ["Si", 0.8333, 0.1665, 0.6467], ["C", 0.1628, 0.6635, 0.6305], ["C", 0.3293, 0.9975, 0.631], ["C", 0.1659, 0.1652, 0.6309], ["C", 0.3302, 0.4985, 0.6304], ["C", 0.4949, 0.8321, 0.6316], ["C", 0.4976, 0.3324, 0.6334], ["C", 0.6637, 0.6659, 0.6303], ["C", 0.8315, 0.9999, 0.6311], ["C", 0.6645, 0.1666, 0.6333], ["C", 0.8331, 0.5014, 0.632], ["C", 0.9959, 0.8304, 0.6323], ["C", 0.9987, 0.3306, 0.6305], ["Si", 0.1659, 0.666, 0.5864], ["Si", 0.3326, 0.9996, 0.5868], ["Si", 0.1668, 0.1665, 0.5866], ["Si", 0.3327, 0.4997, 0.5863], ["Si", 0.4986, 0.8331, 0.5868], ["Si", 0.4995, 0.3329, 0.5876], ["Si", 0.6663, 0.6662, 0.5863], ["Si", 0.8333, 0.0004, 0.5866], ["Si", 0.6662, 0.1667, 0.5876], ["Si", 0.8334, 0.5006, 0.5871], ["Si", 0.9989, 0.8323, 0.5871], ["Si", 0.9998, 0.3328, 0.5864], ["C", 0.1667, 0.5, 0.5719], ["C", 0.3333, 0.8333, 0.5719], ["C", 0.1667, 1.0, 0.5719], ["C", 0.3333, 0.3333, 0.5719], ["C", 0.5, 0.6667, 0.5719], ["C", 0.5, 0.1667, 0.5719], ["C", 0.6667, 0.5, 0.5719], ["C", 0.8333, 0.8333, 0.5719], ["C", 0.6667, 1.0, 0.5719], ["C", 0.8333, 0.3333, 0.5719], ["C", 0.0, 0.6667, 0.5719], ["C", 0.0, 0.1667, 0.5719], ["Si", 0.1667, 0.5, 0.5273], ["Si", 0.3333, 0.8333, 0.5273], ["Si", 0.1667, 1.0, 0.5273], ["Si", 0.3333, 0.3333, 0.5273], ["Si", 0.5, 0.6667, 0.5273], ["Si", 0.5, 0.1667, 0.5273], ["Si", 0.6667, 0.5, 0.5273], ["Si", 0.8333, 0.8333, 0.5273], ["Si", 0.6667, 1.0, 0.5273], ["Si", 0.8333, 0.3333, 0.5273], ["Si", 0.0, 0.6667, 0.5273], ["Si", 0.0, 0.1667, 0.5273], ["C", 0.1667, 0.6667, 0.5124], ["C", 0.3333, 0.0, 0.5124], ["C", 0.1667, 0.1667, 0.5124], ["C", 0.3333, 0.5, 0.5124], ["C", 0.5, 0.8333, 0.5124], ["C", 0.5, 0.3333, 0.5124], ["C", 0.6667, 0.6667, 0.5124], ["C", 0.8333, 0.0, 0.5124], ["C", 0.6667, 0.1667, 0.5124], ["C", 0.8333, 0.5, 0.5124], ["C", 0.0, 0.8333, 0.5124], ["C", 0.0, 0.3333, 0.5124], ["Si", 0.1667, 0.6667, 0.4679], ["Si", 0.3333, 0.0, 0.4679], ["Si", 0.1667, 0.1667, 0.4679], ["Si", 0.3333, 0.5, 0.4679], ["Si", 0.5, 0.8333, 0.4679], ["Si", 0.5, 0.3333, 0.4679], ["Si", 0.6667, 0.6667, 0.4679], ["Si", 0.8333, 0.0, 0.4679], ["Si", 0.6667, 0.1667, 0.4679], ["Si", 0.8333, 0.5, 0.4679], ["Si", 0.0, 0.8333, 0.4679], ["Si", 0.0, 0.3333, 0.4679], ["C", 1.0, 0.5, 0.4532], ["C", 0.1667, 0.8333, 0.4532], ["C", 0.0, 0.0, 0.4532], ["C", 0.1667, 0.3333, 0.4532], ["C", 0.3333, 0.6667, 0.4532], ["C", 0.3333, 0.1667, 0.4532], ["C", 0.5, 0.5, 0.4532], ["C", 0.6667, 0.8333, 0.4532], ["C", 0.5, 1.0, 0.4532], ["C", 0.6667, 0.3333, 0.4532], ["C", 0.8333, 0.6667, 0.4532], ["C", 0.8333, 0.1667, 0.4532], ["Si", 1.0, 0.5, 0.4086], ["Si", 0.1667, 0.8333, 0.4086], ["Si", 0.0, 0.0, 0.4086], ["Si", 0.1667, 0.3333, 0.4086], ["Si", 0.3333, 0.6667, 0.4086], ["Si", 0.3333, 0.1667, 0.4086], ["Si", 0.5, 0.5, 0.4086], ["Si", 0.6667, 0.8333, 0.4086], ["Si", 0.5, 1.0, 0.4086], ["Si", 0.6667, 0.3333, 0.4086], ["Si", 0.8333, 0.6667, 0.4086], ["Si", 0.8333, 0.1667, 0.4086], ["C", 0.1667, 0.6667, 0.3937], ["C", 0.3333, 0.0, 0.3937], ["C", 0.1667, 0.1667, 0.3937], ["C", 0.3333, 0.5, 0.3937], ["C", 0.5, 0.8333, 0.3937], ["C", 0.5, 0.3333, 0.3937], ["C", 0.6667, 0.6667, 0.3937], ["C", 0.8333, 0.0, 0.3937], ["C", 0.6667, 0.1667, 0.3937], ["C", 0.8333, 0.5, 0.3937], ["C", 0.0, 0.8333, 0.3937], ["C", 0.0, 0.3333, 0.3937], ["H", 0.1667, 0.6667, 0.3685], ["H", 0.3333, 0.0, 0.3685], ["H", 0.1667, 0.1667, 0.3685], ["H", 0.3333, 0.5, 0.3685], ["H", 0.5, 0.8333, 0.3685], ["H", 0.5, 0.3333, 0.3685], ["H", 0.6667, 0.6667, 0.3685], ["H", 0.8333, 0.0, 0.3685], ["H", 0.6667, 0.1667, 0.3685], ["H", 0.8333, 0.5, 0.3685], ["H", 0.0, 0.8333, 0.3685], ["H", 0.0, 0.3333, 0.3685], ["Si", 0.0063, 0.5039, 0.9985], ["Si", 0.166, 0.8317, 0.9992], ["Si", 0.0054, 0.0, 0.0006], ["Si", 0.1665, 0.3307, 0.9985], ["Si", 0.3334, 0.6713, 0.0002], ["Si", 0.3382, 0.1704, 0.0006], ["Si", 0.5067, 0.5023, 0.0002], ["Si", 0.6662, 0.8308, 0.0002], ["Si", 0.504, 0.0002, 0.0009], ["Si", 0.6678, 0.3315, 0.0007], ["Si", 0.8361, 0.671, 0.0002], ["Si", 0.8341, 0.1677, 0.0001], ["C", 0.1683, 0.6688, 0.0156], ["C", 0.3351, 0.0004, 0.0134], ["C", 0.1698, 0.1674, 0.0153], ["C", 0.3355, 0.5013, 0.0124], ["C", 0.5024, 0.8338, 0.0154], ["C", 0.5033, 0.335, 0.0153], ["C", 0.6691, 0.6679, 0.0155], ["C", 0.8356, 0.9995, 0.0134], ["C", 0.6683, 0.1671, 0.0157], ["C", 0.8355, 0.5013, 0.0131], ["C", 0.0025, 0.8338, 0.0152], ["C", 0.002, 0.3343, 0.0138], ["Si", 0.1667, 0.6671, 0.0594], ["Si", 0.3332, 0.9996, 0.0589], ["Si", 0.1671, 0.1668, 0.0594], ["Si", 0.3334, 0.5001, 0.0584], ["Si", 0.5003, 0.8332, 0.0595], ["Si", 0.5005, 0.3336, 0.0596], ["Si", 0.667, 0.6668, 0.0596], ["Si", 0.8337, 0.9997, 0.0589], ["Si", 0.6669, 0.1668, 0.0597], ["Si", 0.8338, 0.5002, 0.0586], ["Si", 0.0005, 0.8332, 0.0594], ["Si", 0.0005, 0.3337, 0.0587], ["C", 0.1667, 0.5, 0.0741], ["C", 0.3333, 0.8333, 0.0741], ["C", 0.1667, 1.0, 0.0741], ["C", 0.3333, 0.3333, 0.0741], ["C", 0.5, 0.6667, 0.0741], ["C", 0.5, 0.1667, 0.0741], ["C", 0.6667, 0.5, 0.0741], ["C", 0.8333, 0.8333, 0.0741], ["C", 0.6667, 1.0, 0.0741], ["C", 0.8333, 0.3333, 0.0741], ["C", 0.0, 0.6667, 0.0741], ["C", 0.0, 0.1667, 0.0741], ["Si", 0.1667, 0.5, 0.1187], ["Si", 0.3333, 0.8333, 0.1187], ["Si", 0.1667, 1.0, 0.1187], ["Si", 0.3333, 0.3333, 0.1187], ["Si", 0.5, 0.6667, 0.1187], ["Si", 0.5, 0.1667, 0.1187], ["Si", 0.6667, 0.5, 0.1187], ["Si", 0.8333, 0.8333, 0.1187], ["Si", 0.6667, 1.0, 0.1187], ["Si", 0.8333, 0.3333, 0.1187], ["Si", 0.0, 0.6667, 0.1187], ["Si", 0.0, 0.1667, 0.1187], ["C", 0.1667, 0.6667, 0.1336], ["C", 0.3333, 0.0, 0.1336], ["C", 0.1667, 0.1667, 0.1336], ["C", 0.3333, 0.5, 0.1336], ["C", 0.5, 0.8333, 0.1336], ["C", 0.5, 0.3333, 0.1336], ["C", 0.6667, 0.6667, 0.1336], ["C", 0.8333, 0.0, 0.1336], ["C", 0.6667, 0.1667, 0.1336], ["C", 0.8333, 0.5, 0.1336], ["C", 0.0, 0.8333, 0.1336], ["C", 0.0, 0.3333, 0.1336], ["Si", 0.1667, 0.6667, 0.1781], ["Si", 0.3333, 0.0, 0.1781], ["Si", 0.1667, 0.1667, 0.1781], ["Si", 0.3333, 0.5, 0.1781], ["Si", 0.5, 0.8333, 0.1781], ["Si", 0.5, 0.3333, 0.1781], ["Si", 0.6667, 0.6667, 0.1781], ["Si", 0.8333, 0.0, 0.1781], ["Si", 0.6667, 0.1667, 0.1781], ["Si", 0.8333, 0.5, 0.1781], ["Si", 0.0, 0.8333, 0.1781], ["Si", 0.0, 0.3333, 0.1781], ["C", 1.0, 0.5, 0.1928], ["C", 0.1667, 0.8333, 0.1928], ["C", 0.0, 0.0, 0.1928], ["C", 0.1667, 0.3333, 0.1928], ["C", 0.3333, 0.6667, 0.1928], ["C", 0.3333, 0.1667, 0.1928], ["C", 0.5, 0.5, 0.1928], ["C", 0.6667, 0.8333, 0.1928], ["C", 0.5, 1.0, 0.1928], ["C", 0.6667, 0.3333, 0.1928], ["C", 0.8333, 0.6667, 0.1928], ["C", 0.8333, 0.1667, 0.1928], ["Si", 1.0, 0.5, 0.2374], ["Si", 0.1667, 0.8333, 0.2374], ["Si", 0.0, 0.0, 0.2374], ["Si", 0.1667, 0.3333, 0.2374], ["Si", 0.3333, 0.6667, 0.2374], ["Si", 0.3333, 0.1667, 0.2374], ["Si", 0.5, 0.5, 0.2374], ["Si", 0.6667, 0.8333, 0.2374], ["Si", 0.5, 1.0, 0.2374], ["Si", 0.6667, 0.3333, 0.2374], ["Si", 0.8333, 0.6667, 0.2374], ["Si", 0.8333, 0.1667, 0.2374], ["C", 0.1667, 0.6667, 0.2523], ["C", 0.3333, 0.0, 0.2523], ["C", 0.1667, 0.1667, 0.2523], ["C", 0.3333, 0.5, 0.2523], ["C", 0.5, 0.8333, 0.2523], ["C", 0.5, 0.3333, 0.2523], ["C", 0.6667, 0.6667, 0.2523], ["C", 0.8333, 0.0, 0.2523], ["C", 0.6667, 0.1667, 0.2523], ["C", 0.8333, 0.5, 0.2523], ["C", 0.0, 0.8333, 0.2523], ["C", 0.0, 0.3333, 0.2523], ["H", 0.1667, 0.6667, 0.2775], ["H", 0.3333, 0.0, 0.2775], ["H", 0.1667, 0.1667, 0.2775], ["H", 0.3333, 0.5, 0.2775], ["H", 0.5, 0.8333, 0.2775], ["H", 0.5, 0.3333, 0.2775], ["H", 0.6667, 0.6667, 0.2775], ["H", 0.8333, 0.0, 0.2775], ["H", 0.6667, 0.1667, 0.2775], ["H", 0.8333, 0.5, 0.2775], ["H", 0.0, 0.8333, 0.2775], ["H", 0.0, 0.3333, 0.2775], ["O", 0.1124, 0.2915, 0.8925], ["O", 0.539, 0.5077, 0.9616], ["O", 0.843, 0.321, 0.9113], ["O", 0.7027, 0.9606, 0.7971], ["O", 0.9138, 0.3192, 0.7491], ["O", 0.4723, 0.9933, 0.6853], ["O", 0.5046, 0.6626, 0.9151], ["O", 0.0477, 0.185, 0.7341], ["O", 0.1576, 0.9845, 0.7363], ["Ti", 0.5766, 0.2316, 0.7724], ["O", 0.0056, 0.4831, 0.6842], ["O", 0.9834, 0.4631, 0.8629], ["O", 0.9105, 0.6566, 0.8495], ["O", 0.3109, 0.1391, 0.686], ["Ti", 0.0466, 0.4313, 0.779], ["Ti", 0.8522, 0.5408, 0.8813], ["Ti", 0.3339, 0.5063, 0.9021], ["O", 0.0292, 0.5234, 0.9611], ["O", 0.1381, 0.1722, 0.8392], ["O", 0.1402, 0.0488, 0.9082], ["O", 0.1504, 0.8186, 0.9603], ["O", 0.1815, 0.5399, 0.9116], ["O", 0.6466, 0.8089, 0.9612], ["O", 0.4804, 0.8126, 0.8408], ["O", 0.0097, 0.679, 0.9113], ["Ti", 0.3813, 0.6073, 0.8201], ["O", 0.7557, 0.8479, 0.7396], ["O", 0.1675, 0.4983, 0.7346], ["Ti", 0.2034, 0.1957, 0.8782], ["O", 0.2481, 0.0915, 0.7933], ["O", 0.0074, 0.0081, 0.6838], ["O", 0.168, 0.8152, 0.6843], ["O", 0.6627, 0.5586, 0.7406], ["O", 0.4768, 0.6379, 0.7362], ["Al", 0.1027, 0.9357, 0.7765], ["O", 0.5403, 0.214, 0.9081], ["O", 0.3446, 0.1898, 0.9615], ["O", 0.4911, 0.5259, 0.6839], ["Ti", 0.7797, 0.499, 0.718], ["Ti", 0.3309, 0.5029, 0.7115], ["O", 0.4902, 0.0544, 0.8539], ["Ti", 0.1421, 0.6563, 0.7129], ["O", 0.5041, 0.3447, 0.789], ["O", 0.7906, 0.1419, 0.8513], ["O", 0.4539, 0.0908, 0.7467], ["O", 0.6735, 0.5115, 0.9111], ["Al", 0.02, 0.3871, 0.8976], ["O", 0.3455, 0.3644, 0.7367], ["O", 0.8304, 0.8017, 0.9117], ["O", 0.3415, 0.8149, 0.9107], ["Ti", 0.3032, 0.2485, 0.8146], ["O", 0.2829, 0.8053, 0.7351], ["O", 0.353, 0.526, 0.8595], ["O", 0.6697, 0.1931, 0.806], ["O", 0.6502, 0.3101, 0.9616], ["Ti", 0.4836, 0.4865, 0.7653], ["O", 0.2057, 0.7897, 0.8533], ["Ti", 0.9888, 0.833, 0.9298], ["O", 0.6596, 0.8293, 0.6822], ["O", 0.1728, 0.3299, 0.6843], ["Ti", 0.6961, 0.1752, 0.9327], ["O", 0.3047, 0.6414, 0.6841], ["O", 0.834, 0.6965, 0.9617], ["O", 0.2139, 0.6021, 0.807], ["O", 0.9928, 0.2977, 0.8085], ["Ti", 0.5078, 0.8471, 0.935], ["Al", 0.6737, 0.6706, 0.9358], ["O", 0.7098, 0.3559, 0.7481], ["Ti", 0.856, 0.3237, 0.8317], ["O", 0.5606, 0.657, 0.796], ["Al", 0.1632, 0.6725, 0.9377], ["Ti", 0.6382, 0.0244, 0.8285], ["Ti", 0.6583, 0.7066, 0.7113], ["Ti", 0.991, 0.3006, 0.7133], ["O", 0.0314, 0.0036, 0.9618], ["O", 0.7143, 0.37, 0.8566], ["O", 0.5211, 0.9988, 0.9621], ["Ti", 0.0703, 0.6689, 0.823], ["O", 0.6304, 0.9981, 0.9105], ["O", 0.1626, 0.3069, 0.9604], ["O", 0.8159, 0.1647, 0.9619], ["O", 0.109, 0.7876, 0.7926], ["O", 0.853, 0.1801, 0.685], ["Al", 0.5399, 0.2315, 0.8665], ["Ti", 0.1458, 0.1203, 0.7117], ["O", 0.9705, 0.612, 0.7316], ["O", 0.9278, 0.888, 0.7893], ["Ti", 0.3784, 0.8658, 0.8684], ["O", 0.3544, 0.3391, 0.9119], ["O", 0.7979, 0.6585, 0.6864], ["Ti", 0.7449, 0.8297, 0.7814], ["O", 0.6861, 0.3633, 0.6861], ["O", 0.3314, 0.6985, 0.9619], ["Al", 0.1814, 0.1661, 0.9434], ["O", 0.9301, 0.4878, 0.801], ["Ti", 0.3381, 0.9757, 0.7149], ["O", 0.3917, 0.2514, 0.8545], ["O", 0.32, 0.4265, 0.7978], ["Ti", 0.5308, 0.3517, 0.9327]]}, "definitions": "The barrier for holes is the channel's valence edge less the insulator's, and that for electrons is the insulator's conduction edge less the channel's. By our own rule, the glass's valence edge passes over one filled level for every 20 anions, which in oxides usually puts it 0.2 to 0.7 eV under the highest, and with nitrogen can put it further. Its conduction edge passes over up to as many empty levels that are spread over fewer than ten atoms.", "run_times": ["r²SCAN and HSE06 on the channel's crystal (8 atoms): 8 s on 16 vCPUs (Intel Xeon).", "melt, quench and vibrations of the glass with PET-MAD, 6 runs (116 atoms): 2,775 to 2,867 s each on 4 vCPUs (AMD EPYC).", "r²SCAN relaxation of the glass in the DFT code, 6 runs (116 atoms): 217 to 786 s each on 16 vCPUs (AMD EPYC, Intel Xeon).", "levels of the glass in the DFT code, once with HSE06 and twice with dielectric-dependent PBE0, 6 runs (116 atoms): 371 to 501 s each on 16 vCPUs (AMD EPYC, Intel Xeon).", "melt and quench of the insulator on the channel with PET-MAD, 10 runs (267 atoms): 1,527 to 2,551 s each on 16 vCPUs (AMD EPYC).", "r²SCAN relaxation of the stack in the DFT code, 10 runs (363 atoms): 159 to 641 s each on 16 vCPUs (AMD EPYC, Intel Xeon)."]}